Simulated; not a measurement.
{"formula": "MnGeO2Br", "space_group": "P2_1/m", "property": "effective masses", "method": {"name": "r²SCAN+U+rVV10 without spin–orbit coupling or phonons, as the bare bands' conductivity masses, averaged over each edge's carriers at 300 K", "program": "The DFT code and BoltzTraP2 26.3.1"}, "notes": ["A carrier's mass is the harmonic mean over directions.", "The distance to the next band is the least at one k-point, among the states within 0.1 eV of the edge.", "The moments are held in their order, which a real crystal may have lost at 300 K. Another order, even of nearly the same energy, can halve or double a heavy mass.", "These masses can depend strongly on the U, and with the same U two codes differed by a quarter in one of our tests. Real carriers in such a crystal may hop as small polarons, which are left out.", "The remaining notes are on the crystal's structure and ground state.", "In our tests on oxides, the gap in r²SCAN with a U missed measured ones by 0.5 eV on average, and was about as often too wide as too narrow.", "r²SCAN+U+rVV10 can choose the wrong magnetic order, or give one to a crystal that really has none."], "caution": "Some of these results are doubtful; see the notes after them.", "values": {"electron_mass_mₑ": 3.3, "electron_masses_by_direction_mₑ": {"at 2° from a": 1.5, "along b": 5.5, "at 2° from the normal to the ab plane": 14}, "electron_density_of_states_mass_mₑ": 6.8, "effective_density_of_conduction_states_at_300_K_per_cm3": 4.4e+20, "distance_to_the_next_conduction_band_of_its_spin_eV": 0.0, "hole_mass_mₑ": 4.9, "hole_masses_by_direction_mₑ": {"along b": 2.9, "at 3° from the normal to the ab plane": 6.5, "at 3° from a": 8.1}, "hole_density_of_states_mass_mₑ": 9.0, "effective_density_of_valence_states_at_300_K_per_cm3": 6.8e+20, "distance_to_the_next_valence_band_of_its_spin_eV": 0.0}, "structure": {"cell": {"a": 6.354, "b": 3.872, "c": 6.961, "beta": 104.4}, "sites": [["Mn", "2e", 0.1692, 0.25, 0.4203], ["Ge", "2e", 0.125, 0.25, 0.8964], ["O", "2e", 0.9697, 0.25, 0.6383], ["O", "2e", 0.9641, 0.25, 0.0938], ["Br", "2e", 0.5003, 0.25, 0.7292]], "relaxed_in": "r²SCAN+U+rVV10 (U = 1.7 eV on Mn)", "starting_structure": "a calculated one from the Alexandria database"}, "ground_state": {"method": "r²SCAN+U+rVV10", "program": "dft", "energy_above_hull_meV_per_atom": 283, "magnetic_order": "antiferromagnetic"}, "notes_on_the_results": {"notes": ["The magnetic cell is twice as large as the crystal's primitive cell. That folds the bands, so the next band can be the same one, brought from another wavevector."], "on_the_method": {"known_error": "We have no test on magnets or on bands as narrow as its electrons' and holes', whose masses depend strongly on the functional and the U, and whose real carriers often hop as small polarons."}}, "run_times": {"this_property": ["r²SCAN+U+rVV10 single point with band energies, 6 runs (20 atoms, 120 k-points, spin-polarised): from 16 s (bands at 2 k-points) to 4.9 min (bands at 320 k-points) on 16 vCPUs, summing to 10 min.", "BoltzTraP2, band interpolation and Boltzmann transport (20 atoms, 8 bands, 559 irreducible k-points): 7 s on 4 vCPUs (AMD EPYC).", "Together these used 2.8 vCPU-hours."]}}